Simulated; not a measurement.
{"formula": "TiMn2Pd8", "space_group": "C2/m", "property": "magnetic ground state among collinear orders", "method": {"name": "r²SCAN", "program": "dft", "known_error": "On metals of V to Ni other than oxides and halides in our tests, it told rightly whether a magnet has a net moment or is an antiferromagnet in 82 of 96, made strong magnets' net moments 14% too large on average, and gave moments to 13 of 22 that have no magnetic order. Its competing phases and elements may have used any of our builds. Put on one zero, their energies agreed within 0.13 meV per atom in nine of ten, but about one magnetic run in fifty ended in another state."}, "notes": ["The moments are spins alone, and a site's is that within a sphere whose radius is about 0.4 of its atom's shortest bond.", "A label such as Pd1 counts that element's sites, in the structure's order.", "Plain r²SCAN's moments in the antiferromagnetic metals that we tested were about right where the measured ones are large, but 1 to 2 μB too high where those are about 2 μB or less. Plain r²SCAN also gives moments, small or large, to many metals that have no magnetic order."], "caution": "Some of these results are doubtful; see the notes after them.", "values": {"magnetic_order": "antiferromagnetic", "kind_of_order_is_decided_in_this_method": true, "net_moment_μB_per_formula_unit": 0.0, "site_moments_μB": {"Mn": [4.12, -4.12], "Pd1": [0.04, -0.04], "Pd2": [0.05, -0.05], "Pd3": [0.04, -0.04], "Pd4": [0.06, -0.06]}, "list_of_orders": [{"order": "the ground state's order (spins opposed in all of the Mn–Mn pairs at 2.95 Å, none at 4.63 Å and none at 5.98 Å)", "energy_meV_per_magnetic_atom": -48}, {"order": "spins opposed in all of the Mn–Mn pairs at 2.95 Å, all at 4.63 Å and none at 5.98 Å", "energy_meV_per_magnetic_atom": -47}, {"order": "spins opposed in all of the Mn–Mn pairs at 2.95 Å, all at 4.63 Å and all at 5.98 Å", "energy_meV_per_magnetic_atom": -40}, {"order": "spins opposed in all of the Mn–Mn pairs at 2.95 Å, none at 4.63 Å and all at 5.98 Å", "energy_meV_per_magnetic_atom": -38}, {"order": "parallel spins", "energy_meV_per_magnetic_atom": 0}]}, "structure": {"cell": {"a": 13.926, "b": 3.974, "c": 6.158, "beta": 106.27}, "sites": [["Ti", "2a", 0, 0, 0], ["Mn", "4i", 0.2757, 0, 0.3547], ["Pd", "4i", 0.0942, 0, 0.451], ["Pd", "4i", 0.1792, 0, 0.9166], ["Pd", "4i", 0.3617, 0, 0.8146], ["Pd", "4i", 0.4563, 0, 0.2712]], "relaxed_in": "r²SCAN", "starting_structure": "a calculated one from the Alexandria database"}, "ground_state": {"method": "r²SCAN", "program": "dft", "energy_above_hull_meV_per_atom": 42}, "notes_on_the_results": {"notes": ["By their coarse meshes of k-points, the list's energies can be several meV off.", "Spins are opposed in all of the Mn–Mn pairs at 2.89 Å and in none at 3.97 Å.", "This is the lowest state found from 12 collinear starts. The list's distances and energies, per Mn, are from rougher runs with fewer k-points, on the structure relaxed from parallel spins. With the two compared states relaxed and with the full k-points, this state lies 52 meV per Mn below parallel spins. The list leaves out further states, from −8.4 up."]}}